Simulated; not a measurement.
{"formula": "In3GaBi4", "space_group": "P-43m", "property": "relaxed structure and formation energy", "method": {"name": "r²SCAN+rVV10", "program": "dft", "known_error": "On compounds with a large volume per atom in our tests, it missed measured formation enthalpies by 0.06 eV per atom and volumes by 1.7% on average. Its competing phases and elements may have used any of our builds. Put on one zero, their energies agreed within 0.13 meV per atom in nine of ten, but about one magnetic run in fifty ended in another state."}, "notes": ["The values with spin–orbit coupling rest on a further run, with no atom moved. All the others leave it out.", "The hull is built from a list of measured and predicted phases of these elements, in the same method. Most of those were relaxed by a learned potential and then loosely by DFT, which in a few left the potential's cell as it was.", "Without spin–orbit coupling, which lowers free atoms of Tl, Pb, Bi and Po, the cohesive energy is too high.", "The states at the Fermi level are averaged over about 0.1 eV.", "The formation energy is relative to fcc In, α-Ga and rhombohedral Bi.", "Our list of phases has no other structure of this formula, so none was compared."], "structure": {"cell": {"a": 6.372}, "sites": [["In", "3c", 0, 0.5, 0.5], ["Ga", "1b", 0.5, 0.5, 0.5], ["Bi", "4e", 0.2095, 0.2095, 0.2095]], "relaxed_in": "r²SCAN+rVV10", "before_relaxation": {"source": "a calculated one from the Alexandria database", "space_group": "P-43m", "cell": {"a": 6.438}, "sites": [["In", "3c", 0, 0.5, 0.5], ["Ga", "1b", 0.5, 0.5, 0.5], ["Bi", "4e", 0.203, 0.203, 0.203]]}}, "values": {"formation_energy_eV_per_atom": 0.055, "energy_above_hull_meV_per_atom": 85, "cohesive_energy_eV_per_atom": 2.59, "band_gap_eV": 0.0, "states_at_fermi_level_per_eV_per_atom": 0.55, "unenhanced_sommerfeld_coefficient_mJ_per_K2_per_mol_of_atoms": 1.31, "density_g_per_cm3": 8.02, "volume_Å3_per_atom": 32.34, "magnetic_order": "none", "formation_energy_with_spin_orbit_eV_per_atom": 0.055, "band_gap_with_spin_orbit_eV": 0.0, "states_at_fermi_level_with_spin_orbit_per_eV_per_atom": null, "dimensions_of_bonding": 3, "is_polar": false, "nearest_neighbours_Å": {"In–Bi": 2.94, "In–Ga": 3.19}, "neighbours": {"In": "4 Bi at 2.94 Å and 2 Ga at 3.19 Å", "Ga": "6 In at 3.19 Å and 4 Bi at 3.21 Å", "Bi": "3 In at 2.94 Å and 1 Ga at 3.21 Å"}, "shortest_distances_of_other_pairs_Å": {"Bi–Bi": 3.78}, "lowest_mixture_of_other_formulas": [{"formula": "InBi", "space_group": "F-43m", "share_of_atoms": 0.75, "formation_energy_eV_per_atom": -0.04, "structure_is_from": "the Materials Project"}, {"formula": "Bi", "share_of_atoms": 0.125}, {"formula": "Ga", "share_of_atoms": 0.125}], "energy_above_that_mixture_meV_per_atom": 85}, "notes_on_the_results": {"notes": ["DFT reaches this structure both by itself and after a learned potential has taken the relaxation's first steps. No distortion of lower symmetry was looked for, except any that an order of spins or orbitals brings, so the crystal may be unstable against one.", "The InBi in the mixture lies 13 meV per atom below a measured form, which is in space group P4/nmm (COD 9008957).", "No moments survive from a start with parallel spins.", "No value is given for the states at the Fermi level with spin–orbit coupling, since the k-mesh may be too coarse for them."]}, "run_times": {"relaxation_and_ground_state": ["The learned potential PET-MAD, first guess at the structure, which DFT may not use (8 atoms): 13 s on 4 vCPUs (AMD EPYC).", "r²SCAN+rVV10 single point, 4 runs (8 atoms): from 7 s (128 k-points, light settings) to 13 s (32 k-points, spin-polarised) on 4 vCPUs, summing to 41 s.", "r²SCAN+rVV10 relaxation, 4 runs (8 atoms): from 10 s (54 k-points, 3 steps) to 30 s (500 k-points, 5 steps) on 4 vCPUs, summing to 73 s.", "r²SCAN+rVV10 single point with band energies (8 atoms, 256 k-points, bands at 44 k-points): 16 s on 4 vCPUs (AMD EPYC 9R45).", "r²SCAN+rVV10 single point with density of states (8 atoms, 5×5×5 k-mesh, 10×10×10 k-mesh for the density of states): 20 s on 4 vCPUs (Intel Xeon 6975P-C).", "r²SCAN+rVV10+SOC single point with density of states (8 atoms, 5×5×5 k-mesh, 10×10×10 k-mesh for the density of states): 3 s on one H100 GPU.", "Together these used 11 vCPU-minutes and 3 s of an H100."]}}